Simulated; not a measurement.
{"material": "amorphous Hf₈₉Si₁₁ oxide", "family": "amorphous high-κ oxides", "design": {"base": "Hf", "second": "Si", "second_percent": 11, "third": null, "third_percent": 0, "fourth": null, "fourth_percent": 0, "nitrogen": 0}, "nominal_atomic_percent": {"Hf": 29.67, "O": 66.67, "Si": 3.67}, "method": "One cell of this glass, which learned potentials quenched from the melt and DFT then relaxed. One cell's values scatter about the glass's. Springs kept the hot anions from pairing. So fast a quench leaves more disorder than a real glass has, and the composition may really crystallise or unmix. VASP then calculated the cells in r²SCAN+rVV10 at one k-point, without spin. A cell counts as relaxed if no force is over 0.15 eV/Å. A learned potential proposes how the ions follow a strain or a field, and directions in which it slides are pinned. That can leave one cell's modulus a fifth too high. The moduli are Voigt's averages, an upper bound. Neighbours are counted within 1.32 times the cation's usual distance to its three nearest anions, and their means are over the cations. The mean bond length averages each kind of bond's median. The formation energy is from the elements' crystals and molecules, whose runs had their own cutoff and k-meshes, with no correction. The electrons' responses are plain r²SCAN's. The spectrum is of independent electrons on a finer mesh, with the empty bands raised by HSE06's shift. Tauc's line is fitted where α is 30,000 to 200,000 per cm, and no gap is given where it ends well below the cells' lowest transitions. The index is at 633 nm, from ε∞ in a finite field, with that spectrum's dispersion.", "check_against_measurements": {"summary": "Against measurements on dense films and bulk glasses of oxides and oxynitrides, this method's mean error, and its root-mean-square error in a change, were: density 1% low and 5% (45 cases); Young's modulus 18% low and 21% (29 cases); index 1% high and 3% (34 cases); dielectric constant κ 3% low and 37% (76 cases); Tauc gap 13% low and 23% (31 cases, and 1 with no value). Over amorphous materials of all sorts, they were 1% high and 2% for 50 bond lengths, and 1% high and 13% for 53 coordination numbers. No formation energy or thermal conductivity was compared.", "properties": {"density": {"bar": "met", "least_change_taken_as_resolved": "12%"}, "Young's modulus": {"bar": "missed, with an error in a change of 21% (23% among films), against a bar of 11% and 64% for predicting no change", "least_change_taken_as_resolved": "26%"}, "refractive index": {"bar": "missed, with an error in a change of 4.1% among films, against a bar of 3.5% and 19% for predicting no change", "least_change_taken_as_resolved": "7%"}, "dielectric constant κ": {"bar": "missed, with an error in a change of 37% (45% among films), against a bar of 15% and 90% for predicting no change", "least_change_taken_as_resolved": "57%"}, "Tauc gap": {"bar": "missed, with an error in a change of 23%, against a bar of 9% and 39% for predicting no change", "least_change_taken_as_resolved": "26%"}, "mean bond length": {"bar": "missed, with an error in a change of 2.7% among films, against a bar of 2% and 22% for predicting no change", "least_change_taken_as_resolved": "4%"}, "mean coordination number": {"bar": "missed, with an error in a change of 13% (15% among films), against a bar of 10% and 69% for predicting no change", "least_change_taken_as_resolved": "17%"}}}, "atoms_in_the_cell": {"Hf": 29, "O": 66, "Si": 4}, "density_g_per_cm3": 8.497, "youngs_modulus_gpa": 119.042, "mean_coordination": 5.939, "mean_bond_length_angstrom": 2.057, "formation_energy_ev_per_atom": -3.616, "static_dielectric_constant": 17.15, "refractive_index": 2.02, "tauc_gap_ev": 5.416, "bulk_modulus_gpa": 110.394, "shear_modulus_gpa": 45.082, "electronic_dielectric_constant": 3.968, "hse06_gap_between_levels_at_gamma_ev": 5.479, "failures": [], "structure_from_the_learned_potential": {"cubic_cell_side_angstrom": 10.785, "positions_angstrom": {"Hf": [[7.531, 0.278, 8.846], [6.591, 8.922, 0.37], [10.112, 9.707, 9.971], [8.669, 5.464, 6.544], [4.183, 4.022, 2.718], [1.438, 3.821, 6.788], [10.608, 4.705, 3.403], [7.401, 2.943, 0.7], [2.03, 9.302, 5.362], [2.795, 8.946, 10.378], [9.935, 2.771, 8.906], [10.204, 8.831, 6.795], [0.435, 6.261, 9.118], [8.337, 5.96, 0.532], [8.263, 7.532, 3.75], [4.752, 5.062, 10.35], [4.993, 9.768, 7.407], [1.377, 1.542, 2.771], [1.817, 1.337, 10.07], [7.544, 1.695, 5.96], [2.625, 6.753, 2.508], [3.711, 1.474, 5.139], [5.2, 3.997, 6.561], [0.14, 8.794, 2.73], [4.961, 7.092, 4.739], [7.213, 4.205, 3.8], [3.148, 7.087, 7.601], [3.858, 9.849, 2.257], [9.053, 0.821, 3.244]], "O": [[7.517, 7.443, 1.656], [10.332, 8.681, 0.792], [3.759, 5.686, 3.827], [8.137, 2.532, 4.16], [10.715, 2.399, 6.932], [3.244, 2.359, 3.268], [1.358, 7.938, 6.869], [7.321, 0.328, 4.332], [4.223, 8.065, 3.144], [6.455, 8.665, 4.437], [2.376, 10.462, 3.592], [1.466, 5.134, 2.406], [8.928, 5.194, 4.564], [0.752, 10.547, 6.797], [2.107, 8.495, 1.528], [8.803, 3.648, 10.272], [3.579, 8.885, 8.516], [6.709, 0.039, 7.008], [8.431, 4.593, 2.031], [5.913, 9.919, 9.3], [1.71, 7.784, 3.946], [6.326, 1.818, 10.012], [10.548, 2.666, 3.159], [4.813, 0.047, 3.959], [1.455, 1.598, 5.08], [6.099, 9.99, 2.101], [8.208, 1.462, 1.598], [3.821, 8.309, 5.978], [1.989, 5.421, 7.849], [0.006, 9.199, 4.871], [6.056, 3.536, 2.161], [10.317, 1.073, 9.833], [4.981, 3.645, 8.619], [5.266, 3.87, 4.446], [3.7, 1.302, 9.108], [9.087, 9.998, 8.065], [6.617, 4.95, 10.759], [4.248, 3.167, 0.158], [3.073, 0.039, 0.697], [8.861, 9.369, 3.185], [10.11, 4.885, 7.837], [6.09, 8.075, 7.286], [10.28, 7.935, 8.729], [2.174, 7.096, 9.709], [0.717, 4.631, 5.169], [8.148, 10.113, 10.572], [7.274, 3.883, 6.108], [1.512, 2.223, 0.96], [4.428, 5.861, 6.412], [10.017, 6.901, 2.96], [7.207, 7.396, 9.818], [3.957, 5.593, 1.263], [4.852, 6.521, 8.946], [7.133, 5.758, 7.782], [1.216, 3.011, 8.97], [8.908, 7.422, 5.972], [5.481, 1.967, 6.069], [3.445, 10.726, 6.334], [1.32, 10.136, 9.694], [10.202, 5.894, 10.703], [8.277, 1.986, 7.888], [3.269, 3.19, 6.293], [0.024, 0.093, 2.471], [4.594, 8.622, 0.512], [6.683, 6.197, 4.203], [9.546, 0.8, 5.374]], "Si": [[6.259, 10.11, 3.735], [6.378, 7.008, 8.449], [0.213, 1.082, 6.023], [4.793, 2.329, 9.637]]}}, "structure_relaxed_by_dft": {"cubic_cell_side_angstrom": 10.743, "positions_angstrom": {"Hf": [[7.507, 0.276, 8.814], [6.575, 8.867, 0.354], [10.09, 9.677, 9.938], [8.645, 5.421, 6.444], [4.034, 4.021, 2.727], [1.456, 3.802, 6.826], [10.657, 4.701, 3.433], [7.27, 2.947, 0.691], [2.045, 9.326, 5.357], [2.758, 8.915, 10.343], [9.875, 2.802, 8.893], [10.169, 8.786, 6.763], [0.424, 6.228, 9.107], [8.246, 5.869, 0.428], [8.281, 7.452, 3.669], [4.597, 5.035, 10.273], [4.944, 9.783, 7.386], [1.36, 1.539, 2.76], [1.803, 1.368, 10.054], [7.542, 1.681, 5.939], [2.673, 6.737, 2.581], [3.78, 1.581, 5.141], [5.25, 4.044, 6.553], [0.221, 8.794, 2.74], [5.007, 7.129, 4.78], [7.118, 4.164, 3.738], [3.126, 7.079, 7.569], [3.852, 9.832, 2.238], [9.003, 0.834, 3.196]], "O": [[7.505, 7.366, 1.624], [10.367, 8.647, 0.786], [3.895, 5.706, 3.846], [8.049, 2.503, 4.097], [10.694, 2.381, 6.946], [3.255, 2.248, 3.234], [1.354, 7.925, 6.851], [7.313, 0.304, 4.326], [4.232, 8.057, 3.147], [6.491, 8.606, 4.378], [2.279, 10.329, 3.511], [1.752, 4.891, 2.612], [8.91, 5.107, 4.474], [0.766, 10.507, 6.769], [2.126, 8.424, 1.537], [8.671, 3.696, 10.21], [3.559, 8.866, 8.496], [6.707, 0.024, 6.982], [8.26, 4.565, 1.974], [5.9, 9.861, 9.271], [1.733, 7.724, 4.003], [6.255, 1.804, 9.945], [10.493, 2.678, 3.174], [4.791, 0.025, 3.962], [1.476, 1.592, 5.051], [6.102, 9.954, 2.077], [8.132, 1.467, 1.556], [3.818, 8.341, 5.976], [1.98, 5.418, 7.846], [0.017, 9.192, 4.848], [5.907, 3.519, 2.117], [10.277, 1.112, 9.833], [4.921, 3.632, 8.556], [5.176, 3.711, 4.446], [3.672, 1.229, 8.997], [9.081, 9.981, 8.028], [6.469, 4.92, 10.669], [4.097, 3.111, 0.088], [3.008, 0.082, 0.71], [8.869, 9.289, 3.151], [10.037, 4.882, 7.824], [6.046, 8.063, 7.224], [10.239, 7.907, 8.715], [2.18, 7.054, 9.692], [0.674, 4.65, 5.238], [8.127, 10.053, 10.53], [7.282, 3.838, 6.043], [1.453, 2.282, 0.967], [4.407, 5.874, 6.395], [10.101, 6.829, 2.958], [7.205, 7.339, 9.725], [3.919, 5.593, 1.259], [4.826, 6.515, 8.911], [7.035, 5.698, 7.647], [1.215, 3.062, 8.953], [8.918, 7.364, 5.913], [5.494, 1.973, 6.18], [3.44, 0.011, 6.284], [1.319, 10.129, 9.634], [10.17, 5.821, 10.697], [8.258, 1.992, 7.878], [3.277, 3.237, 6.295], [0.004, 0.113, 2.414], [4.568, 8.643, 0.507], [6.704, 6.126, 4.334], [9.523, 0.836, 5.333]], "Si": [[6.247, 10.062, 3.711], [6.336, 6.966, 8.367], [0.229, 1.091, 5.999], [4.725, 2.299, 9.543]]}}, "run_times": ["melt and quench on the learned potential PET-MAD-S 1.6 (with VASP's single points, to correct its pressure), 6 runs (99 to 102 atoms): 3,299 to 9,871 s each on 4 vCPUs (AMD EPYC, Intel Xeon).", "r²SCAN+rVV10 relaxation in VASP, 6 runs (99 to 102 atoms): 497 to 619 s each on 16 vCPUs (AMD EPYC, Intel Xeon).", "r²SCAN response to a field in VASP, 4 runs (99 to 102 atoms): 863 to 2,133 s each on 16 vCPUs (AMD EPYC, Intel Xeon).", "r²SCAN+rVV10 force constants in VASP, 4 runs (99 to 102 atoms): 578 to 842 s each on 16 vCPUs (AMD EPYC, Intel Xeon).", "r²SCAN+rVV10 elastic constants in VASP, 6 runs (99 to 102 atoms): 802 to 1,333 s each on 16 vCPUs (AMD EPYC, Intel Xeon).", "HSE06 levels in VASP, 4 runs (99 to 102 atoms): 216 to 368 s each on 16 vCPUs (AMD EPYC, Intel Xeon).", "r²SCAN optical spectrum in VASP, 4 runs (99 to 102 atoms): 571 to 934 s each on 16 vCPUs (AMD EPYC, Intel Xeon)."]}